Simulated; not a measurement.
{"formula": "LaCo4B", "space_group": "P6/mmm", "property": "phonon-limited electrical resistivity", "method": {"name": "An attempt at harmonic phonons and their coupling to each spin's electrons by linear response in PBEsol, without spin–orbit coupling, and then at the Boltzmann equation with the spins held as they came out, whose result our own script scales to the converged plasma energies", "program": "dft"}, "notes": ["Magnons and disorder of the spins are left out. They add to the resistivity and mix the two spins' currents, the more so the nearer the ordering temperature is, which isn't calculated here.", "These numbers are for spins that are held in order, which can itself make directions differ. If the real crystal orders only below 300 K, or not at all, then at 300 K its current isn't polarised, and any disordered moments may scatter more than the phonons do.", "It's in PBEsol since we don't run r²SCAN's linear response on magnets.", "The remaining notes are on the crystal's structure and ground state.", "r²SCAN puts the magnetic metals Cr, Fe and Co too low in energy beside many of their compounds, so one that has been made can seem unstable, most of all where that element is among its competing phases.", "r²SCAN can give a metal moments that are too large, or that the real one lacks, and can choose the wrong order."], "caution": "Some of these results are doubtful; see the notes after them.", "values": {"resistivity_300K_microohm_cm": null}, "structure": {"cell": {"a": 5.16, "c": 6.766}, "sites": [["La", "1a", 0, 0, 0], ["La", "1b", 0, 0, 0.5], ["Co", "2c", "1/3", "2/3", 0], ["Co", "6i", 0.5, 0, 0.2888], ["B", "2d", "1/3", "2/3", 0.5]], "relaxed_in": "r²SCAN", "starting_structure": "a calculated one from the Materials Project"}, "ground_state": {"method": "r²SCAN", "program": "dft", "energy_above_hull_meV_per_atom": 96, "magnetic_order": "ferromagnetic"}, "notes_on_the_results": {"notes": ["No value is given. Its Fermi surface has features that are too fine for the mesh. There were 2 runs, in which the phonons' mesh, the k-points and the Fermi surface's mesh stood for supercells of the following widths. At 13, 27 and 81 Å, the Fermi surface wasn't well resolved. At 13, 27 and 108 Å, the same happened. No larger mesh was tried, by our limits on a calculation's memory and time.", "The run's numbers follow all the same. They may be far off.", "The DFT code relaxed the crystal again in PBEsol, starting from the ground state's magnetic order, where its volume is 4.4% smaller. The moments within its atoms' spheres are 33% below the ground state's, and its net moment is 3.23 μB per formula unit, against the ground state's 4.26. Linear response gave its harmonic phonons and their coupling to each spin's electrons, on a mesh that stands for a supercell 13 Å wide.", "With the spins held as they came out, the Boltzmann equation gives a perfect crystal 53.2 μΩ cm from phonons at 300 K, as the inverse of its mean conductivity. It is 83.6 in the plane of a and b, and 30.8 along c. The mean free path, weighted by the current, is 6.44 nm.", "Carriers, in PBEsol: those of the majority spin have a plasma energy of 2.46 eV and 0.18 states per eV per atom, with λ = 0.33 and λ_tr = 0.34. Those of the minority have a plasma energy of 1.36 eV and 1.08 states per eV per atom, with λ = 3.99 and λ_tr = 3.23. λ_tr counts each collision by how much it turns the current.", "By Ziman's formula, each spin's conductivity goes as its plasma energy squared over λ_tr. If only phonons scatter, and no collision flips a spin, the current's spin polarisation is then +94%.", "By Drude's formula, the resistivity is scaled from the plasma energies on the Fermi surface's mesh to the converged ones. On half as many points along each axis of that mesh, it differs by up to 16%. For any spin that carries much of the current, the full mesh's density of states is within 3% of the converged one. These numbers are from the run at 13, 27 and 108 Å. At q = (0.5, 0, 0) and q = (0.5, 0, 0.5) in the reciprocal axes of the cell that is given, where a distortion would double the primitive cell, the phonons are merely interpolated, so an instability there could be missed.", "The remaining notes are on the crystal's structure and ground state.", "A distortion to a lower symmetry strains the crystal by up to 1.4% and shifts atoms by up to 0.03 Å, which is averaged out in the structure that is given."], "on_the_method": {"known_error": "It leaves out magnons and disorder of the spins, and in our tests it gave 0.24 to 0.79 times the measured resistivities of seven magnets that are ordered at 300 K, and Fe's current a polarisation of 21%, against 77% measured in a film (arXiv:2412.20531). Those runs had passed the checks that this one failed."}}, "run_times": {"this_property": ["PBEsol single point (12 atoms, 60 k-points, spin-polarised): 12 s on 4 vCPUs (Intel Xeon).", "PBEsol relaxation, 2 runs (12 atoms, spin-polarised): 31 s (240 k-points, 9 steps) and 32 s (576 k-points, 4 steps) on 16 vCPUs (Intel Xeon).", "PBEsol DFPT electron–phonon coupling with its ground state and Boltzmann resistivity, 2 runs (12 atoms, 144 k-points, 18-point q-mesh, spin-polarised): 52 min (3,888-point fine k- and q-mesh) and 78 min (9,216-point fine k- and q-mesh) on 60 vCPUs (Intel Xeon).", "Together these used 130 vCPU-hours."]}}